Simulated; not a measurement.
{"formula": "RuSe2", "space_group": "Pa-3", "property": "surface energy and band edges", "of": {"face": "(1 1 1)", "termination": "3 Se, with Se at 0.82 Å beneath it as cut"}, "method": {"name": "r²SCAN on a slab, with HSE06 for the band edges that are marked so", "program": "dft", "known_error": "In our tests on ten faces, ionisation energies were on average 0.4 eV off in HSE06 and 0.8 in r²SCAN, and up to 1.1 and 1.7 too low (MgO), and seven faces' affinities 0.3 and 0.4 eV off on average, and up to 0.9 and 1.2; the surface energy is untested."}, "notes": ["The band edges given are the crystal's own.", "Broken Se–Se bonds may be left dangling, and a face that rebonds can have a far lower energy and other band edges.", "The surface stress is rough: in our test on one face of a metal, it went from 0.8 to 1.9 N/m with the mesh and the thickness.", "The cut breaks 9.7 Ru–Se (2.49 Å) and 6.5 Se–Se (2.48 Å) bonds per nm², for the two new faces together.", "The slab is bare and stoichiometric. A learned potential (PET-OMat) chose its cut and starting positions, from which r²SCAN relaxed it, with its middle held. A reconstruction may have been missed."], "caution": "Some of these results are doubtful; see the notes after them.", "structure": {"cell": {"a": 5.971}, "sites": [["Ru", "4a", 0, 0, 0], ["Se", "8c", 0.3803, 0.3803, 0.3803]], "relaxed_in": "r²SCAN", "starting_structure": "a measured one from the Crystallography Open Database", "slab": {"atoms": 60, "thickness_A": 17.2, "surface_cell": {"a": 8.44, "b": 8.44, "gamma": 60.0}}}, "values": {"surface_energy_J_per_m2": 1.49, "ionisation_energy_eV": 6.06, "electron_affinity_eV": 5.56, "ionisation_energy_hse06_eV": 6.54, "electron_affinity_hse06_eV": 5.28, "work_function_eV": 5.4, "gap_at_face_eV": 0.0, "tensile_surface_stress_averaged_over_directions_N_per_m": 0.3, "outer_atoms_move_out_from_slab_middle_A": {"Se": -0.09}}, "ground_state": {"method": "r²SCAN", "program": "dft", "energy_above_hull_meV_per_atom": 0, "magnetic_order": "none"}, "notes_on_the_results": {"notes": ["The face has states of its own at the Fermi level. Moments or a larger reconstruction could open a gap and lower the energy.", "In the slab's middle the Fermi level lies 0.2 eV above the crystal's gap. In a thick crystal, charge would pass between the face and the inside and bend the bands, so the ionisation energy and the affinity may be too high by about as much.", "The band edges in HSE06 rest on its gap for the crystal, of 1.26 eV. In our tests on eight semiconductors of Ru or Ir, HSE06's gaps were 0.3 eV wider than measured on average, and r²SCAN's were the nearer in six.", "HSE06 was run on a mesh that is coarse for a slab with no gap, so its band edges are less sure.", "The surface stress isn't converged with thickness: a thinner slab gives 1.7 N/m.", "The remaining notes are on the crystal's structure and ground state.", "At its size, the gap in r²SCAN is typically 20 to 40% too narrow, by our tests, and can be under half the real one."]}, "run_times": {"this_property": ["The learned potential PET-OMat, first guess at the structure, which DFT may not use (12 atoms): 10 s on 4 vCPUs (AMD EPYC).", "The learned potential PET-OMat, screening and relaxations of candidate slabs, 3 runs (at most 128 atoms): from 61 s (1 face) to 2.1 min (8 faces) on 16 vCPUs, summing to 4.3 min.", "r²SCAN relaxation in a fixed cell (24 atoms, 16 k-points, cell with vacuum, 5 steps): 77 s on 4 vCPUs (Intel Xeon Platinum 8488C).", "r²SCAN relaxation in a fixed cell (36 atoms, 16 k-points, cell with vacuum, 4 steps): 93 s on 16 vCPUs (Intel Xeon).", "r²SCAN single point, 3 runs: from 10 s (12 atoms, 150 k-points) to 72 s (24 atoms, 25 k-points, cell with vacuum) on 4 vCPUs (Intel Xeon 6975P-C), summing to 98 s.", "r²SCAN single point (36 atoms, 25 k-points, cell with vacuum): 35 s on 16 vCPUs (Intel Xeon).", "r²SCAN single point with band energies (36 atoms, 25 k-points, bands at 28 k-points, cell with vacuum): 5 s on one H100 GPU.", "r²SCAN single point with band energies (12 atoms, 5×5×5 k-mesh, bands at 1 k-point): 10 s on 4 vCPUs (Intel Xeon 6975P-C).", "HSE06 single point (12 atoms, 5×5×5 k-mesh): 20 s on 16 vCPUs (AMD EPYC).", "r²SCAN single point, 4 runs: from 14 s (24 atoms, 9 k-points, cell with vacuum) to 73 s (12 atoms, 931 k-points) on 4 vCPUs (AMD EPYC), summing to 2.4 min.", "r²SCAN single point, 4 runs (cell with vacuum): from 26 s (36 atoms, 49 k-points) to 64 s (60 atoms, 20 k-points) on 16 vCPUs (AMD EPYC), summing to 2.8 min.", "HSE06 single point, 3 runs (cell with vacuum): from 51 s (24 atoms, 9 k-points) to 2.5 min (36 atoms, 6 k-points) on 16 vCPUs, summing to 5.4 min.", "r²SCAN relaxation in a fixed cell, 5 runs (cell with vacuum): from 24 s (36 atoms, 9 k-points, 9 steps) to 98 s (60 atoms, 25 k-points, 11 steps) on 16 vCPUs (AMD EPYC), summing to 4.4 min.", "r²SCAN single point with band energies, 2 runs (60 atoms, cell with vacuum): 67 s (49 k-points, bands at 8 k-points) and 3.1 min (20 k-points, bands at 22 k-points) on 16 vCPUs (AMD EPYC).", "Together these used 6.7 vCPU-hours and 5 s of an H100.", "These runs were for 3 cuts of its faces together."]}}